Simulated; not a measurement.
{"formula": "C10H23N2O2PS2", "space_group": "P-1", "property": "orbital make-up of the electronic states", "method": {"name": "r²SCAN+rVV10, with Löwdin's projections of the states", "program": "our DFT code", "known_error": "In our tests on 61 crystals, our DFT code and VASP agreed within 0.05 eV on a centre and 1 point on a share nine times in ten, but another choice of orbitals often changes a share by 10 to 60% of itself, and typically moves a centre by 0.1 eV, or by 0.3 for an early metal's d and 0.7 for a metal's p."}, "notes": ["Our DFT code projects the states on free atoms' orbitals, made orthogonal by Löwdin's method, and our own script averages over energy, so counts and shares are approximate.", "A shell's centre is the mean energy of the middle 80% of its filled states, over all its element's atoms, and its marks are the means around their 10% and 90% points. Its count includes its share of the bonds, so a formally empty shell has one too.", "Energies are from the valence-band top, and states are counted down to −12 eV. A shell may have gaps between its marks, so its centre is a mean and needn't be a level. Weight in a distant band can pull a mark far out, and the centre too.", "The shares of the highest filled and the lowest empty state are means over any states that are degenerate with them. Those within 0.3 eV can differ, since a flatter band nearby can outweigh that state.", "The rest of the states lies in shells that aren't named, such as most elements' outer s, or in no orbital, as between the atoms.", "The remaining notes are on the crystal's structure and ground state.", "In a crystal of molecules, the gap in r²SCAN+rVV10 was typically 35 to 45% narrower than by G₀W₀ in our tests."], "caution": "Some of these results are doubtful; see the notes after them.", "values": {"filled_shells": {"C 2p": {"electrons_per_atom": 2.9, "centre_eV": -4.89, "lower_mark_eV": -8.1, "upper_mark_eV": -2.9}, "H 1s": {"electrons_per_atom": 0.6, "centre_eV": -5.0, "lower_mark_eV": -9.4, "upper_mark_eV": -3.0}, "P 3p": {"electrons_per_atom": 1.5, "centre_eV": -6.5, "lower_mark_eV": -10.6, "upper_mark_eV": -1.6}, "O 2p": {"electrons_per_atom": 4.6, "centre_eV": -4.89, "lower_mark_eV": -9.5, "upper_mark_eV": -2.2}, "N 2p": {"electrons_per_atom": 3.8, "centre_eV": -5.79, "lower_mark_eV": -10.2, "upper_mark_eV": -1.1}, "S 3p": {"electrons_per_atom": 4.5, "centre_eV": -1.3, "lower_mark_eV": -4.7, "upper_mark_eV": -0.1}}, "shares_within_0.3_eV_of_the_valence_band_top_percent": {"S 3p": 86, "N 2p": 6, "C 2p": 4, "H 1s": 1, "the rest": 3}, "shares_within_0.3_eV_of_the_conduction_band_bottom_percent": {"C 2p": 42, "N 2p": 19, "S 3p": 16, "P 3p": 6, "H 1s": 3, "O 2p": 2, "the rest": 12}, "shares_of_the_highest_filled_state_percent": {"S 3p": 89, "N 2p": 5, "C 2p": 3, "H 1s": 1, "the rest": 2}, "shares_of_the_lowest_empty_state_percent": {"C 2p": 41, "N 2p": 18, "S 3p": 15, "P 3p": 5, "H 1s": 5, "O 2p": 1, "the rest": 14}}, "structure": {"cell": {"a": 8.625, "b": 9.328, "c": 10.048, "alpha": 92.85, "beta": 100.74, "gamma": 94.84}, "sites": [["C", "2i", 0.003, 0.057, 0.1798], ["C", "2i", 0.0582, 0.214, 0.1709], ["C", "2i", 0.1814, 0.3391, 0.7077], ["C", "2i", 0.2023, 0.2677, 0.277], ["C", "2i", 0.2209, 0.4034, 0.8523], ["C", "2i", 0.2402, 0.8927, 0.4706], ["C", "2i", 0.3422, 0.3282, 0.9443], ["C", "2i", 0.3795, 0.8153, 0.5387], ["C", "2i", 0.399, 0.6776, 0.4589], ["C", "2i", 0.4007, 0.8659, 0.787], ["H", "2i", 0.0277, 0.9598, 0.721], ["H", "2i", 0.0801, 0.2328, 0.0691], ["H", "2i", 0.1004, 0.9787, 0.8989], ["H", "2i", 0.0981, -0.0097, 0.1669], ["H", "2i", 0.0956, 0.3996, 0.6452], ["H", "2i", 0.1127, 0.4085, 0.8935], ["H", "2i", 0.1302, 0.2278, 0.7063], ["H", "2i", 0.1294, 0.823, 0.4601], ["H", "2i", 0.1774, 0.2553, 0.3788], ["H", "2i", 0.2375, 0.3811, 0.2662], ["H", "2i", 0.2308, 0.9912, 0.5309], ["H", "2i", 0.2571, 0.9211, 0.37], ["H", "2i", 0.2885, 0.3384, 0.6643], ["H", "2i", 0.3, 0.2042, 0.2647], ["H", "2i", 0.293, 0.6012, 0.4477], ["H", "2i", 0.3003, 0.215, 0.9485], ["H", "2i", 0.3013, 0.681, 0.6815], ["H", "2i", 0.3673, 0.3802, 0.0467], ["H", "2i", 0.4012, 0.8816, 0.9899], ["H", "2i", 0.4163, 0.7017, 0.3574], ["H", "2i", 0.4521, 0.3315, 0.905], ["H", "2i", 0.5007, 0.6261, 0.51], ["H", "2i", 0.4882, 0.888, 0.5519], ["P", "2i", 0.221, 0.6822, 0.9174], ["O", "2i", 0.0664, 0.6948, 0.8066], ["O", "2i", 0.291, 0.5529, 0.8484], ["N", "2i", 0.3587, 0.7788, 0.6744], ["N", "2i", 0.3525, 0.8197, 0.9017], ["S", "2i", 0.1937, 0.6721, 0.1022], ["S", "2i", 0.4898, 0.9745, 0.2062]], "relaxed_in": "r²SCAN+rVV10", "starting_structure": "a measured one from the Crystallography Open Database"}, "ground_state": {"method": "r²SCAN+rVV10", "program": "our DFT code", "energy_above_hull_meV_per_atom": 104, "magnetic_order": "none"}, "notes_on_the_results": {"notes": ["What a shell has below the lowest energy that is counted, as in the 2s bands of N, O and F, is left out, so its count can be short. That limit may run through a band here, so the marks and centres of P 3p and N 2p may depend on it."]}, "run_times": {"this_property": ["Our DFT code, r²SCAN+rVV10 single point with density of states (80 atoms, 3×3×3 k-mesh, 252-point k-mesh for the density of states): 5.8 min on 16 vCPUs (Intel Xeon)."]}}